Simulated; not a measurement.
{"property": "core-level binding energies and their shifts (XPS)", "surface": "amorphous SiO₂ with 4.1 OH per nm²", "species": "ClF3 (chlorine trifluoride), adsorbed whole. No atom of it is within bonding distance of the surface. It accepts 1 hydrogen bond.", "structure_from": "r²SCAN+rVV10 in our DFT code relaxed it, after a search with a learned potential. It's the lowest structure found in which the adsorbate stays whole, and its reactions, which may lead lower, weren't searched for. In that functional it lies at -0.76 eV from the clean slab and the free adsorbate.", "series": ["Core levels after adsorption of fluorinating gases on amorphous SiO₂ with 4.1 OH per nm², changing the gas", "Core levels after adsorption of the compounds MF3 on amorphous SiO₂ with 4.1 OH per nm², changing the central atom M", "Core levels after adsorption of ClF3 on hydroxylated amorphous oxides, changing the oxide", "Core levels after adsorption of ClF3 on hydroxylated SiO₂, changing its form and face", "Core levels after adsorption of ClF3 on the metals, nitrides and oxides that meet in selective deposition, changing the surface", "Core levels after adsorption of ClF3 on amorphous SiO₂, changing how the surface is ended"], "slab": "The slab was cut from a glass that the learned potential PET-MAD-S 1.6 quenched from the melt, and that r²SCAN+rVV10 relaxed to zero stress. Its lower part is held, and the cut bonds there are capped with H or OH. That potential chose which silanols to condense, and annealed the top, and r²SCAN+rVV10 then chose among several forms. Here its cell has 60 O, 29 Si, 12 H, Cl and 3 F in all, on 1.45 nm², which makes 0.69 of the added species per nm². This is one patch of 1.5 nm² of one glass, whose sites differ from each other and from other patches'. It has strained small rings, and hollows about 5 Å deep. The clean face is metastable, as a rearranged form of a slab of 101 atoms lies about 1.6 eV lower in r²SCAN+rVV10.", "definition": "A binding energy is the energy that takes one electron out of that atom's core shell, with the other electrons relaxed and the nuclei held, as in the main line of an X-ray photoelectron spectrum (XPS). It counts from the clean face's vacuum level, with the substrate's own lines held where they are on the clean face, as spectra are aligned in practice. A measured spectrum counts from the sample's Fermi level, and so lies several eV lower, so it's the distances between the lines here, the substrate's included, that compare with one. A shift is this line less the other, so that a positive one is a higher binding energy. Its initial-state part is the change in the depth of the shell's Kohn–Sham level without a hole, and its final-state part is the rest, which is negative where the hole is better screened. Satellites, multiplets and vibrations are left out.", "method": "Plane-wave PAW DFT in VASP 6.6.1, in r²SCAN, HSE06 and PBEsol, all on that one structure, with a cutoff of 450 eV, real-space projectors, Gaussian smearing of 0.05 eV, the Γ point, and the Coulomb kernel cut off across the vacuum. The PAW files are O, Si_GW, H, Cl_GW and F. Each energy is the difference of two self-consistent total energies, with and without the hole (ΔSCF). The hole is spherical and has no spin, and the rest of the core is frozen. The runs have no spin. The electron leaves the slab. Our own classical correction turns the thin slab, with a hole in every cell, into a thick solid with one hole. It treats the hole as a charge in a layered dielectric (after Komsa and Pasquarello, Phys. Rev. Lett. 110, 095505, 2013), whose permittivity is the slab's own answer to a field in r²SCAN. With a hole the bands' fillings are held, with few or no empty bands, so VASP's warnings of too few bands and of their order are expected. The energy is minimised until a step gains under 3 meV, or for at most 16 steps (twice, if those still gain over 30), in PBEsol from the ground state's orbitals, and then in each other functional from the last one's. That aims at the state which grows out of the ground state, though where the hole pulls an empty level down, electrons can drift into it. Charges are Bader's, from critic2, and count the hole's own. They're only a rough guide to a shift, since a hole makes its atom's basin swell, and the border between two atoms of one element moves easily. So a species' gain of Bader electrons overstates what the hole draws from the slab, most of all where its atom is bonded to the surface. A bond here is a distance within about 0.4 Å of the sum of two covalent radii.", "scale": "The calculation gives only differences, so each functional is made to match one measured line of each element, which no shift depends on: Cl 2p3/2 at 207.39 eV in HCl gas (as given by Beach, 1985); F 1s at 694.31 eV in HF gas (as given by Beach, 1985); O 1s at 539.9 eV in H2O gas (as given by Ozaki et al., 2016); Si 2p3/2 at 107.1 eV in SiH4 gas (our estimate from the 107.3 eV that Ozaki et al., 2016 give for Si 2p, which we take for the doublet's centre).", "known_errors": "Our lab check was on OH, water and small molecules on oxides, half of them on TiO₂. r²SCAN missed 14 measured shifts between two lines of one element in one sample by 0.30 eV on average, or 11% of their mean size (HSE06 by 0.31 eV and PBEsol by 0.29 eV), and by 1.1 at most, and had the right sign in 14 of the 14 of 0.2 eV or more. It missed 4 distances between lines of unlike elements by 0.34 eV on average, or 0.16% (HSE06 by 0.26 eV and PBEsol by 0.53 eV), and by 0.5 at most. That met our own marks. It had no case like this one, with such a species on this sort of substrate, so these values' errors may be larger. On the molecules by which we chose the PAW files, r²SCAN's shifts differed on average from those of all-electron PySCF, whose whole core relaxes, by 0.09 eV for Cl (3%; 7 molecules; 0.03 eV in the final-state part alone), 0.03 eV for F (3%; 8 molecules; 0.01 eV in the final-state part alone), 0.03 eV for O (2%; 8 molecules; 0.05 eV in the final-state part alone) and 0.18 eV for Si (7%; 6 molecules; 0.11 eV in the final-state part alone). In tests on a few insulators and semiconductors, a line moved by 0.03 eV on average and 0.16 at most with the holes twice as far apart, at the same coverage (21 holes, in PBEsol); by 0.03 eV on average and 0.10 at most with a thicker slab (9 holes, in PBEsol); by 0.01 eV on average and 0.08 at most with a finer k-mesh (15 holes, in PBEsol); by 0.03 eV on average and 0.13 at most with a cutoff of 600 eV and exact projectors (9 holes, in r²SCAN). Between our thin slabs of one compound, the distance of the substrate's own lines from each other varies by up to about 0.4 eV (0.7 in SrTiO₃). No shift of a surface species from a free molecule was checked against measurements, and such a one also has the error of the face's vacuum level. The lines are for this coverage, and include the field of the species in the other cells. In three PBEsol tests outside metals, a quarter of the coverage moved a line by 0.14 to 0.37 eV, or 14 to 27% of the species' change to the vacuum level. A line also depends on its structure: bonds 0.02 Å shorter moved one molecule's Hf 4f by 0.22 eV.", "substrate": {"about": "Its own lines are of a hole on one atom near the clean slab's middle, which is only 5 Å under its outermost atoms, moved by their initial-state shifts to the mean of that element's atoms there.", "binding_energy_eV": {"Si 2p3/2": {"r²SCAN": 108.86, "HSE06": 108.91, "PBEsol": 108.59}, "O 1s": {"r²SCAN": 538.2, "HSE06": 538.17, "PBEsol": 538.16}}, "standard_deviation_of_those_atoms'_levels_in_r²SCAN_eV": {"Si": 0.18, "O": 0.16}, "electronic_permittivity_in_the_slab's_middle_in_r²SCAN": 2.3, "change_of_the_vacuum_level_from_the_clean_face's_in_r²SCAN_eV": 0.11}, "lines": [{"line": "Cl 2p3/2", "atom": "Cl1", "which_is": "Cl in ClF3 (which has no bond to the surface), bonded to 3 F", "atoms_like_it_with_itself": 1, "bond_lengths_ang": {"F": [1.62, 1.72, 1.8]}, "height_over_the_clean_face's_outermost_heavy_atom_ang": -0.6, "rerun": "So r²SCAN and HSE06 were run again from r²SCAN's own ground state, which stops sooner, with less of that transfer, and those are the values here. Where a transfer is real, the first value may be the better one. PBEsol's correction for the images takes the new dipole too. At first r²SCAN gave 210.97 eV.", "doubt": "Its energy was slow to settle, probably as electrons drifted into a level that the hole pulls down. So every functional's value may include some or all of that transfer, and a measured line may be split, or lie higher. The hole draws much of an electron from the slab, although its species has no bond to the surface. That state may be weak in a spectrum, whose main line would then lie higher.", "binding_energy_eV": {"r²SCAN": 211.23, "HSE06": 211.77, "PBEsol": 210.88}, "shifts": [{"from": "free ClF3's Cl bonded to 3 F", "eV": {"r²SCAN": -1.56, "HSE06": -1.35, "PBEsol": -1.7}, "initial-state_part_in_r²SCAN_eV": 0.02, "final-state_part_in_r²SCAN_eV": -1.58}], "in_r²SCAN": {"bader_charge_without_and_with_the_hole_e": [1.3, 1.26], "species'_gain_of_bader_electrons_with_the_hole": 0.42, "correction_for_the_hole's_images_already_included_eV": 2.25}}, {"line": "F 1s", "atom": "F2", "which_is": "F in ClF3 (which has no bond to the surface), bonded to Cl", "atoms_like_it_with_itself": 2, "bond_lengths_ang": {"Cl": [1.8]}, "hydrogen_bonds": ["accepted from O, 1.77 Å from the H"], "height_over_the_clean_face's_outermost_heavy_atom_ang": -1.1, "binding_energy_eV": {"r²SCAN": 690.96, "HSE06": 690.87, "PBEsol": 690.96}, "shifts": [{"from": "free ClF3's F bonded to Cl (the mean of 2 such atoms, at 692.35 eV in r²SCAN)", "eV": {"r²SCAN": -1.39, "HSE06": -1.36, "PBEsol": -1.48}, "initial-state_part_in_r²SCAN_eV": -0.16, "final-state_part_in_r²SCAN_eV": -1.23}], "in_r²SCAN": {"bader_charge_without_and_with_the_hole_e": [-0.54, 0.05], "species'_gain_of_bader_electrons_with_the_hole": 0.17, "range_of_the_like_atoms'_initial-state_shifts_from_this_one_eV": [0.0, 0.49], "correction_for_the_hole's_images_already_included_eV": 2.25}}, {"line": "F 1s", "atom": "F3", "which_is": "F in ClF3 (which has no bond to the surface), bonded to Cl", "atoms_like_it_with_itself": 1, "bond_lengths_ang": {"Cl": [1.62]}, "height_over_the_clean_face's_outermost_heavy_atom_ang": -0.7, "rerun": "So r²SCAN and HSE06 were run again from r²SCAN's own ground state, which stops sooner, with less of that transfer, and those are the values here. Where a transfer is real, the first value may be the better one. PBEsol's correction for the images takes the new dipole too. At first r²SCAN gave 692.99 eV.", "doubt": "Its energy was slow to settle, probably as electrons drifted into a level that the hole pulls down. So every functional's value may include some or all of that transfer, and a measured line may be split, or lie higher. ", "binding_energy_eV": {"r²SCAN": 693.16, "HSE06": 693.37, "PBEsol": 692.94}, "shifts": [{"from": "free ClF3's F bonded to Cl (the one at 694.77 eV in r²SCAN, 1.61 Å from its heavy neighbour)", "eV": {"r²SCAN": -1.61, "HSE06": -1.5, "PBEsol": -1.7}, "initial-state_part_in_r²SCAN_eV": -0.14, "final-state_part_in_r²SCAN_eV": -1.47}], "in_r²SCAN": {"bader_charge_without_and_with_the_hole_e": [-0.38, 0.14], "species'_gain_of_bader_electrons_with_the_hole": 0.34, "correction_for_the_hole's_images_already_included_eV": 2.26}}], "agreement_of_the_functionals": {"shifts_whose_sign_they_agree_on": 3, "shifts_whose_sign_they_disagree_on": 0, "their_mean_span": "0.22 eV, or 15% of the shifts' mean size"}, "structure": {"about": "In Å, with z along the outward normal. The atoms with lines are numbered, and the rest of the species and the slab's nearest atoms follow.", "cell_ang": [[12.048, 0.0, 0.0], [-0.184, 12.041, 0.0], [0.0, 0.0, 21.0]], "atoms": ["Cl1 0.00 0.00 0.00", "F2 -0.52 1.65 -0.47", "F3 1.53 0.49 -0.13", "F 0.54 -1.56 0.46", "H -1.70 2.83 0.12", "O -2.28 -0.83 0.19", "O -2.36 3.54 0.23", "H -2.25 -1.52 0.86", "O 0.30 2.85 -2.99", "O 1.52 -2.16 -2.31", "O 1.03 -4.30 -0.70", "O -2.75 0.07 -2.17", "Si 2.11 -3.51 -1.62", "O 3.32 -3.11 -0.64", "O 0.52 0.17 -3.35", "Si -0.12 1.57 -3.92", "O -1.75 4.38 -2.24", "Si -3.22 -1.07 -1.14"]}, "run_times": ["the ground state of a slab in VASP, in PBEsol and then r²SCAN and then HSE06, with its answer to a field (105 atoms): 973 s on 16 vCPUs (Intel Xeon).", "a core hole of a slab in VASP, in PBEsol and then r²SCAN and then HSE06, 3 runs (105 atoms): 581 to 921 s each on 16 vCPUs (AMD EPYC).", "a core hole of a slab in VASP, in r²SCAN and then HSE06, 2 runs (105 atoms): 724 to 887 s each on 16 vCPUs (AMD EPYC)."]}